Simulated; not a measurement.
{"formula": "Ni3Te4Se2", "space_group": "C2/m", "property": "band gap", "method": {"name": "HSE06, without phonons or spin–orbit coupling", "program": "dft", "known_error": "In our tests HSE06 closed several narrow gaps, of up to 0.3 eV, and an optical one of 0.75 eV. A zero can also be false where the real crystal has a lower symmetry."}, "notes": ["The calculation keeps the crystal's symmetry, so it could miss a gap that needs orbitals or charges to order, or atoms to pair."], "values": {"band_gap_eV": 0.0, "band_gap_with_spin_orbit_eV": null}, "structure": {"cell": {"a": 19.159, "b": 3.792, "c": 5.233, "beta": 92.91}, "sites": [["Ni", "2a", 0, 0, 0], ["Ni", "4i", 0.3401, 0, 0.5278], ["Te", "4i", 0.2188, 0, 0.7356], ["Te", "4i", 0.453, 0, 0.2777], ["Se", "4i", 0.117, 0, 0.2132]], "relaxed_in": "r²SCAN", "starting_structure": "a calculated one from the Open Quantum Materials Database"}, "ground_state": {"method": "r²SCAN", "program": "dft", "energy_above_hull_meV_per_atom": 27, "band_gap_eV": 0.0, "band_gap_with_spin_orbit_eV": 0.0, "magnetic_order": "none"}, "notes_on_the_results": {"notes": ["HSE06 with spin–orbit coupling wasn't run, since so plain a metal would have no gap with it either."]}, "run_times": {"this_property": ["HSE06 single point with band energies (9 atoms, 100 k-points, bands at 10 k-points): 43 s on 16 vCPUs (AMD EPYC).", "HSE06 single point (9 atoms, 100 k-points): 34 s on 16 vCPUs (AMD EPYC).", "Together these used 21 vCPU-minutes."]}}